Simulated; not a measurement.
{"formula": "Na(H3PO4)(HSO4)", "space_group": "P2_1", "property": "surface energy and band edges", "of": {"face": "(0 0 1)", "termination": "O, with Na at 0.29 Å beneath it as cut"}, "method": {"name": "r²SCAN+rVV10 on a slab, with HSE06 for the band edges that are marked so", "program": "dft", "known_error": "In our tests on ten faces, ionisation energies were on average 0.4 eV off in HSE06 and 0.8 in r²SCAN, and up to 1.1 and 1.7 too low (MgO), and seven faces' affinities 0.3 and 0.4 eV off on average, and up to 0.9 and 1.2; the surface energy is untested."}, "notes": ["The band edges are the crystal's own, and leave out the face's states in the gap.", "Layers, chains or molecules can stay where the learned potential left them, with forces under the limit, so the outer atoms' moves are unsure.", "The cut breaks 16.5 Na–O (2.32 to 2.62 Å) bonds per nm², for the two new faces together.", "The slab is bare and stoichiometric. A learned potential (PET-OMat) chose its cut and starting positions, from which r²SCAN+rVV10 relaxed it, with its middle held. A reconstruction may have been missed.", "The remaining notes are on the crystal's structure and ground state.", "The gap in r²SCAN+rVV10 is typically 20 to 30% too narrow, by our tests."], "caution": "Some of these results are doubtful; see the notes after them.", "values": {"surface_energy_J_per_m2": 0.39, "ionisation_energy_eV": 7.87, "electron_affinity_eV": 1.34, "ionisation_energy_hse06_eV": 8.76, "electron_affinity_hse06_eV": 0.91, "gap_at_face_eV": 6.26, "filled_surface_states_above_valence_top_eV": 0.28, "tensile_surface_stress_averaged_over_directions_N_per_m": 0.0, "outer_atoms_move_out_from_slab_middle_A": {"O": 0.2}}, "structure": {"cell": {"a": 5.416, "b": 6.71, "c": 8.483, "beta": 96.43}, "sites": [["Na", "2a", 0.0133, 0, 0.4461], ["H", "2a", 0.0884, 0.6398, 0.927], ["H", "2a", 0.1552, 0.5504, 0.2476], ["H", "2a", 0.4325, 0.0427, 0.868], ["H", "2a", 0.4556, 0.516, 0.7761], ["P", "2a", 0.1235, 0.251, 0.8803], ["S", "2a", 0.4588, 0.2676, 0.3613], ["O", "2a", 0.0105, 0.6374, 0.2664], ["O", "2a", 0.0466, 0.7643, 0.9853], ["O", "2a", 0.1799, 0.4596, 0.8286], ["O", "2a", 0.2862, 0.2766, 0.4802], ["O", "2a", 0.2798, 0.7684, 0.5791], ["O", "2a", 0.3622, 0.1361, 0.9429], ["O", "2a", 0.3999, 0.0609, 0.2801], ["O", "2a", 0.3999, 0.4234, 0.2396]], "relaxed_in": "r²SCAN+rVV10", "starting_structure": "a calculated one from the Materials Project", "slab": {"atoms": 90, "thickness_A": 25.3, "surface_cell": {"a": 5.42, "b": 6.71, "gamma": 90.0}}}, "ground_state": {"method": "r²SCAN+rVV10", "program": "dft", "energy_above_hull_meV_per_atom": 0, "magnetic_order": "none"}, "notes_on_the_results": {"notes": ["The gap is wider than any in our tests, so the band edges may be off by more than in those.", "Another cut of this face gives 0.28 J/m²."]}, "run_times": {"this_property": ["The learned potential PET-OMat, first guess at the structure, which DFT may not use (30 atoms): 15 s on 4 vCPUs (AMD EPYC).", "The learned potential PET-OMat, screening and relaxations of candidate slabs, 4 runs: from 5.2 min (at most 128 atoms, 1 face) to 17 min (at most 128 atoms, 12 faces) on 16 vCPUs (AMD EPYC), summing to 34 min.", "r²SCAN+rVV10 relaxation in a fixed cell, 9 runs (cell with vacuum): from 26 s (60 atoms, 9 k-points, 8 steps) to 81 s (90 atoms, 6 k-points, 10 steps) on 16 vCPUs (Intel Xeon), summing to 9.0 min.", "r²SCAN+rVV10 single point, 14 runs: from 9 s (30 atoms, 54 k-points) to 43 s (150 atoms, 9 k-points, cell with vacuum) on 16 vCPUs, summing to 5.4 min.", "r²SCAN+rVV10 single point, 2 runs (30 atoms, 36 k-points): 19 s each on 4 vCPUs (Intel Xeon).", "r²SCAN+rVV10 single point with band energies, 4 runs (cell with vacuum): from 96 s (90 atoms, 12 k-points, bands at 22 k-points) to 1.9 min (150 atoms, 6 k-points, bands at 14 k-points) on 16 vCPUs (Intel Xeon), summing to 7.2 min.", "r²SCAN+rVV10 single point with band energies, 2 runs (30 atoms, bands at 1 k-point): 15 s (24 k-points) and 23 s (30 k-points) on 4 vCPUs (Intel Xeon).", "HSE06 single point with band energies (30 atoms, 24 k-points, bands at 1 k-point): 30 s on 16 vCPUs (AMD EPYC).", "HSE06 single point, 4 runs (cell with vacuum): from 45 s (60 atoms, 6 k-points) to 86 s (90 atoms, 4 k-points) on 16 vCPUs (Intel Xeon), summing to 4.3 min.", "Together these used 16 vCPU-hours.", "These runs were for 5 cuts of its faces together."]}}